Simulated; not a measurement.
{"formula": "Ba2MnPt3Sn4", "space_group": "P-4m2", "property": "orbital make-up of the electronic states", "method": {"name": "r²SCAN, with Löwdin's projections of the states", "program": "our DFT code", "known_error": "In our tests on 61 crystals, our DFT code and VASP agreed within 0.05 eV on a centre and 1 point on a share nine times in ten, but another choice of orbitals often changes a share by 10 to 60% of itself, and typically moves a centre by 0.1 eV, or by 0.3 for an early metal's d and 0.7 for a metal's p."}, "notes": ["Our DFT code projects the states on free atoms' orbitals, made orthogonal by Löwdin's method, and our own script averages over energy, so counts and shares are approximate.", "A shell's centre is the mean energy of the middle 80% of its filled states, over all its element's atoms, and its marks are the means around their 10% and 90% points. Its count includes its share of the bonds, so a formally empty shell has one too.", "Energies are from the Fermi level, and states are counted down to −12 eV, or −17 for Ba 5p, Sn 5s and Sn 5p. A shell may have gaps between its marks, so its centre is a mean and needn't be a level. Weight in a distant band can pull a mark far out, and the centre too.", "Densities of states are of both spins, and are converged to about 5%, except beside narrow peaks and in dips. Those at the Fermi level are averaged over about 0.1 eV, so beside a steep edge they take in its tail.", "The rest of the states lies in shells that aren't named, such as most elements' outer s, or in no orbital, as between the atoms. Most metals' empty p shells aren't projected on, so their neighbours' counts and shares take in part of that weight.", "The empty d shell of Ba is projected on for the shares, and not for the counts.", "The d shell of Ba is wide enough to take in part of the neighbours' states, so its weight at the Fermi level can be too high.", "These states are calculated without spin–orbit coupling, which would split Ba 5p, Pt 5d and Sn 5p.", "The remaining notes are on the crystal's structure and ground state.", "r²SCAN can give a metal moments that are too large, or that the real one lacks, and can choose the wrong order."], "caution": "The crystal's structure or ground state is in some doubt; see the notes after the results.", "structure": {"cell": {"a": 4.726, "c": 11.013}, "sites": [["Ba", "2g", 0, 0.5, 0.2487], ["Mn", "1a", 0, 0, 0], ["Pt", "1b", 0.5, 0.5, 0], ["Pt", "2g", 0, 0.5, 0.6215], ["Sn", "1c", 0.5, 0.5, 0.5], ["Sn", "1d", 0, 0, 0.5], ["Sn", "2g", 0, 0.5, 0.8713]], "relaxed_in": "r²SCAN", "starting_structure": "a calculated one from the Alexandria database"}, "values": {"filled_shells": {"Ba 5p": {"electrons_per_atom": 6.0, "centre_eV": -13.37, "lower_mark_eV": -13.5, "upper_mark_eV": -12.6}, "Mn 3d": {"electrons_per_atom": 5.5, "centre_eV": -3.37, "lower_mark_eV": -4.2, "upper_mark_eV": -1.5}, "Pt 5d": {"electrons_per_atom": 9.2, "centre_eV": -3.22, "lower_mark_eV": -4.6, "upper_mark_eV": -1.7}, "Sn 5s": {"electrons_per_atom": 1.6, "centre_eV": -7.46, "lower_mark_eV": -9.3, "upper_mark_eV": -2.2}, "Sn 5p": {"electrons_per_atom": 3.1, "centre_eV": -2.79, "lower_mark_eV": -6.1, "upper_mark_eV": -0.4}}, "states_at_the_fermi_level_per_eV_per_atom": 0.45, "mean_states_per_eV_per_atom_in_ranges_from_the_fermi_level": {"−1.5 to 0 eV": 0.59, "−0.3 to 0 eV": 0.5, "0 to 0.3 eV": 0.47, "0 to 1.5 eV": 0.45}, "shares_at_the_fermi_level_percent": {"Sn 5p": 43, "Ba 5d": 19, "Pt 5d": 17, "Mn 3d": 9, "Sn 5s": 3, "the rest": 9}, "states_at_the_fermi_level_per_eV_per_atom_of_its_element": {"Ba 5d": 0.43, "Mn 3d": 0.39, "Pt 5d": 0.26, "Sn 5s": 0.035, "Sn 5p": 0.49}}, "ground_state": {"method": "r²SCAN", "program": "our DFT code", "energy_above_hull_meV_per_atom": 58, "magnetic_order": "ferromagnetic", "kind_of_order_is_decided_in_this_method": false}, "notes_on_the_results": {"notes": ["Within 1.5 eV of the Fermi level the density of states, per eV and atom and averaged over about 0.1 eV, is highest (0.66) at −0.90 eV. Within 1.5 eV of the Fermi level it is lowest (0.28) at +0.95 eV.", "The remaining notes are on the crystal's structure and ground state.", "The magnetic order is undecided, since the lowest states are too close to rank with confidence."]}, "run_times": {"this_property": ["Our DFT code, r²SCAN single point with density of states, 4 runs (10 atoms, 1,176-point k-mesh for the density of states, spin-polarised): from 80 s (256 k-points) to 2.6 min (720 k-points) on 16 vCPUs (AMD EPYC), summing to 7.8 min.", "Of these, the runs added for the analysis of the shells (methods run: r²SCAN) used 61 vCPU-minutes.", "Of these, the runs added for the analysis of the Fermi level (methods run: r²SCAN) used 63 vCPU-minutes.", "A calculation may also rest on runs that weren't added for it."]}}